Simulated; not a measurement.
{"material": "amorphous Y₀.₇P₀.₃O₁.₈ on monolayer WSe₂", "family": "amorphous insulators on monolayer channels", "design": {"channel": "WSe2", "host": "Y", "guest": "P", "share": 0.3, "nitrogen": 0}, "what": "one periodic stack of amorphous Y₀.₇P₀.₃O₁.₈ and monolayer WSe₂, with two interfaces", "formula": "W12Y31H8O83P13Se24", "method": "A stack is periodic, with one perfect trigonal prismatic sheet of 12 formula units between the two faces of a film of the insulator. The film was melted and quenched alone by the learned potential PET-MAD, with every mass set to 25 u, and four hydrogens on each face, which extra anions balance (two H₂O in an oxide). Restraints kept it within 21 Å, the anions apart, and each hydrogen on an anion near its face. That potential, with D3's dispersion, laid the sheet on the film and set the stack's height. Then r²SCAN+rVV10 relaxed its atoms for up to about eight steps at Γ, and r²SCAN at one other k-point lined up the sheet and the film's middle by the potentials at their atoms. The insulator's edges are medians over 6 cells of the glass alone, which PET-MAD quenched and r²SCAN relaxed. They are from PBE0 with 1/ε∞ of exact exchange, in one snapshot of PET-MAD's zero-point and 300 K vibrations. The sheet is cut from the 2H crystal, as r²SCAN+rVV10 relaxes that. Its edges are the free sheet's in HSE06, each moved as spin–orbit coupling moves r²SCAN's. The code is our DFT code, but for the crystal, the spin–orbit shifts and the glass's ε∞, which are VASP's.", "check_against_measurements": {"summary": "This method failed its check, against 20 barriers for holes by photoemission on MoS₂ and WS₂ of one or more layers. A change of insulator was 1.31 eV off (root mean square), where 0.5 was allowed and predicting no change gives 1.28. The values were 1.0 eV off, and the worst, one each of TiO₂ and ZnO, 2.5 eV. Three changes of channel on silica were 0.95 eV off, against 0.57. Six conduction edges by internal photoemission were from 0.4 eV too low to 1.4 eV too high. These figures are from before hydrogen was tethered to the anions in the melt. The channel's gap, which the barrier for electrons subtracts, is unchecked, as are the density, the permittivity and the bonds.", "properties": {}}, "caveats": ["The barriers rest on the dipoles of the film's faces, which the potential and the assumed amount of hydrogen set, and the standard errors leave that out. The potential feels no long-range field, and nothing keeps a film unpolarised. So a stack's barriers are for the film's middle, between faces whose own can differ by 2 eV. An insulator that is grown on a sheet may meet it quite differently, and its screening of the sheet's gap isn't included.", "A stack has a gap if r²SCAN gives it over 0.3 eV at its one k-point. The others are averaged in, and the mean is unsound if they are the majority.", "By our own rule, a cell is partly crystallised if its cations' strongest Bragg peak is over half a perfect crystal's. Glassy ones have 0.15 to 0.4 of it, and some lie between.", "The hybrid's gaps of these glasses can miss those of real films by about 2 eV either way. Silica's is 9.9 eV against a measured 8.9 (Afanas'ev and Stesmans, 2000).", "The quick quench leaves defects in some films, such as molecules of water, or silicon with under four anions."], "this_stack": {"electron_barrier_ev": 3.641, "hole_barrier_ev": 1.657, "r2scan_gap_at_one_k_point_ev": 0.083}, "mean_of_all_stacks": {"electron_barrier_ev": 3.003, "hole_barrier_ev": 2.295, "percent_with_a_gap": 81.25}, "partly_crystallised": false, "strongest_bragg_peak_of_the_cations": 0.189, "closest_pair_across_without_hydrogen": {"atoms": "Se–O", "angstrom": 2.81}, "hydrogens_on_no_anion": 0, "oxygens_with_two_or_more_hydrogens": 1, "quench_ps": 15.3, "structure_from_learned_potential": {"lattice_angstrom": [[11.424, 0.0, 0.0], [-5.712, 9.894, 0.0], [0.0, 0.0, 25.97]], "sites_fractional": [["W", 0.1953, 0.6955, 0.054], ["Se", 0.8596, 0.3594, 0.9895], ["Se", 0.8602, 0.3624, 0.117], ["W", 0.3603, 0.027, 0.0542], ["Se", 0.0282, 0.6962, 0.9903], ["Se", 0.0268, 0.6945, 0.1165], ["W", 0.1932, 0.1934, 0.0543], ["Se", 0.8594, 0.86, 0.9901], ["Se", 0.861, 0.8613, 0.1181], ["W", 0.3611, 0.5265, 0.0549], ["Se", 0.0271, 0.1939, 0.9897], ["Se", 0.026, 0.1941, 0.1181], ["W", 0.5267, 0.8606, 0.0542], ["Se", 0.1951, 0.5267, 0.9912], ["Se", 0.192, 0.5269, 0.1181], ["W", 0.5268, 0.3603, 0.0543], ["Se", 0.1949, 0.0281, 0.9899], ["Se", 0.1935, 0.027, 0.1184], ["W", 0.694, 0.6935, 0.0547], ["Se", 0.3605, 0.3602, 0.9904], ["Se", 0.3598, 0.3593, 0.1186], ["W", 0.8608, 0.0275, 0.0539], ["Se", 0.5275, 0.693, 0.9912], ["Se", 0.5271, 0.6945, 0.1184], ["W", 0.6942, 0.1941, 0.0538], ["Se", 0.3611, 0.8613, 0.9901], ["Se", 0.3605, 0.8608, 0.1184], ["W", 0.8597, 0.5269, 0.0531], ["Se", 0.5269, 0.1935, 0.9902], ["Se", 0.5282, 0.194, 0.1179], ["W", 0.0275, 0.8626, 0.0537], ["Se", 0.6924, 0.5269, 0.9897], ["Se", 0.6947, 0.5267, 0.1181], ["W", 0.0254, 0.3594, 0.0538], ["Se", 0.6933, 0.0266, 0.9899], ["Se", 0.6945, 0.0278, 0.1177], ["O", 0.6601, 0.1278, 0.4865], ["Y", 0.4566, 0.9824, 0.284], ["O", 0.0926, 0.3935, 0.7053], ["O", 0.9112, 0.3222, 0.4897], ["O", 0.5541, 0.0764, 0.6398], ["O", 0.1641, 0.1456, 0.5809], ["O", 0.3291, 0.5286, 0.7863], ["Y", 0.5502, 0.1066, 0.4095], ["P", 0.6576, 0.8939, 0.3749], ["P", 0.2049, 0.2711, 0.6136], ["O", 0.0213, 0.5034, 0.8961], ["Y", 0.238, 0.6274, 0.728], ["P", 0.0836, 0.9487, 0.6982], ["O", 0.8197, 0.6756, 0.4047], ["O", 0.3641, 0.1238, 0.799], ["Y", 0.4794, 0.3065, 0.3015], ["O", 0.6705, 0.6981, 0.2226], ["O", 0.8559, 0.0208, 0.2402], ["O", 0.0417, 0.0473, 0.7144], ["O", 0.3684, 0.9999, 0.8774], ["Y", 0.9442, 0.2386, 0.4063], ["O", 0.6042, 0.8665, 0.8215], ["O", 0.4109, 0.1292, 0.2416], ["O", 0.2372, 0.2757, 0.7723], ["Y", 0.0288, 0.7587, 0.351], ["Y", 0.9254, 0.9819, 0.3186], ["O", 0.3958, 0.599, 0.3559], ["Y", 0.5101, 0.8817, 0.681], ["O", 0.1864, 0.6486, 0.8138], ["O", 0.3348, 0.3941, 0.8583], ["O", 0.353, 0.9566, 0.5542], ["O", 0.3974, 0.1933, 0.4497], ["O", 0.6681, 0.0337, 0.7455], ["O", 0.2324, 0.757, 0.3226], ["O", 0.8478, 0.011, 0.7917], ["O", 0.8181, 0.0982, 0.5408], ["O", 0.0762, 0.1911, 0.3536], ["P", 0.792, 0.208, 0.5185], ["O", 0.919, 0.5497, 0.2166], ["P", 0.4578, 0.3324, 0.4235], ["O", 0.879, 0.6355, 0.7972], ["Y", 0.3918, 0.8489, 0.8285], ["Y", 0.4954, 0.6258, 0.2767], ["O", 0.3799, 0.8873, 0.4342], ["O", 0.8177, 0.5115, 0.6103], ["P", 0.0168, 0.3532, 0.6533], ["Y", 0.5835, 0.5815, 0.7095], ["P", 0.2307, 0.6871, 0.2687], ["O", 0.1533, 0.5314, 0.2755], ["Y", 0.2113, 0.8598, 0.6156], ["O", 0.2766, 0.2759, 0.6627], ["O", 0.8154, 0.2655, 0.7792], ["O", 0.0636, 0.9524, 0.3692], ["O", 0.861, 0.1916, 0.3021], ["O", 0.0928, 0.7084, 0.4276], ["Y", 0.2324, 0.8789, 0.4869], ["O", 0.3894, 0.8322, 0.7488], ["O", 0.1744, 0.7413, 0.2291], ["O", 0.4587, 0.1192, 0.3388], ["Y", 0.9511, 0.4781, 0.8144], ["O", 0.8554, 0.8217, 0.5427], ["O", 0.4804, 0.4275, 0.7765], ["O", 0.6688, 0.8239, 0.7325], ["Y", 0.4282, 0.6157, 0.6075], ["O", 0.927, 0.8032, 0.2881], ["O", 0.6483, 0.0447, 0.2486], ["Y", 0.0159, 0.2113, 0.7631], ["O", 0.8581, 0.2401, 0.2114], ["O", 0.3621, 0.4062, 0.2718], ["O", 0.5592, 0.3823, 0.6809], ["Y", 0.9434, 0.5024, 0.553], ["O", 0.5928, 0.3661, 0.3968], ["Y", 0.1636, 0.1172, 0.418], ["O", 0.4193, 0.6257, 0.6876], ["O", 0.0547, 0.3578, 0.8204], ["O", 0.8667, 0.276, 0.6642], ["O", 0.0534, 0.2463, 0.6286], ["O", 0.0025, 0.5992, 0.7272], ["O", 0.3555, 0.3098, 0.378], ["O", 0.6154, 0.6291, 0.628], ["O", 0.2363, 0.0071, 0.6895], ["Y", 0.2182, 0.512, 0.8651], ["O", 0.2865, 0.7527, 0.6532], ["Y", 0.5583, 0.0072, 0.5648], ["O", 0.6757, 0.8105, 0.3307], ["O", 0.7654, 0.2616, 0.3935], ["O", 0.6002, 0.8002, 0.4214], ["Y", 0.7877, 0.6092, 0.2618], ["O", 0.5993, 0.21, 0.7338], ["Y", 0.9207, 0.7421, 0.4803], ["O", 0.8928, 0.5427, 0.3279], ["Y", 0.8205, 0.6987, 0.6135], ["O", 0.5677, 0.9504, 0.3562], ["O", 0.6824, 0.3606, 0.2612], ["O", 0.0656, 0.4701, 0.6161], ["P", 0.8045, 0.1202, 0.249], ["O", 0.6104, 0.5374, 0.3143], ["O", 0.5335, 0.8302, 0.5981], ["O", 0.5859, 0.1062, 0.8215], ["O", 0.7322, 0.4201, 0.8538], ["P", 0.3458, 0.406, 0.7998], ["O", 0.0193, 0.8683, 0.648], ["Y", 0.9843, 0.043, 0.5312], ["Y", 0.3895, 0.2269, 0.7225], ["O", 0.0413, 0.8356, 0.7426], ["Y", 0.909, 0.4034, 0.2753], ["O", 0.837, 0.5293, 0.4895], ["O", 0.384, 0.7437, 0.2588], ["O", 0.107, 0.4544, 0.3871], ["O", 0.481, 0.4563, 0.4532], ["O", 0.8028, 0.0082, 0.3859], ["Y", 0.2716, 0.6797, 0.3975], ["P", 0.6669, 0.1622, 0.7716], ["O", 0.7524, 0.2694, 0.5638], ["P", 0.7015, 0.9237, 0.777], ["O", 0.0981, 0.9613, 0.481], ["Y", 0.6866, 0.3053, 0.6492], ["O", 0.3974, 0.7111, 0.8891], ["O", 0.0764, 0.7309, 0.5479], ["P", 0.9303, 0.6771, 0.7427], ["O", 0.2761, 0.4024, 0.5835], ["Y", 0.2246, 0.3971, 0.333], ["P", 0.4347, 0.1389, 0.8503], ["Y", 0.8266, 0.4676, 0.4102], ["O", 0.8175, 0.6603, 0.706], ["Y", 0.6105, 0.6191, 0.3917], ["O", 0.0339, 0.1621, 0.4622], ["H", 0.6538, 0.2995, 0.2322], ["H", 0.0123, 0.6256, 0.2148], ["H", 0.3739, 0.1222, 0.2078], ["H", 0.7262, 0.7953, 0.2189], ["H", 0.0295, 0.5842, 0.911], ["H", 0.6448, 0.3382, 0.8596], ["H", 0.7131, 0.4837, 0.8365], ["H", 0.4876, 0.7254, 0.8858]]}, "structure_after_r2scan": {"lattice_angstrom": [[11.424, 0.0, 0.0], [-5.712, 9.894, 0.0], [0.0, 0.0, 25.97]], "sites_fractional": [["W", 0.2067, 0.7084, 0.0545], ["Se", 0.8701, 0.3735, 0.99], ["Se", 0.87, 0.3766, 0.1188], ["W", 0.3746, 0.0435, 0.0544], ["Se", 0.0408, 0.7113, 0.99], ["Se", 0.0399, 0.7103, 0.118], ["W", 0.2061, 0.2078, 0.0549], ["Se", 0.8706, 0.8758, 0.9906], ["Se", 0.8727, 0.8765, 0.1193], ["W", 0.3752, 0.5434, 0.0557], ["Se", 0.0396, 0.2098, 0.9905], ["Se", 0.0393, 0.2094, 0.1197], ["W", 0.5369, 0.876, 0.0545], ["Se", 0.2062, 0.5392, 0.9921], ["Se", 0.2048, 0.5417, 0.1195], ["W", 0.5369, 0.3761, 0.0549], ["Se", 0.2067, 0.0427, 0.9901], ["Se", 0.2058, 0.0411, 0.1189], ["W", 0.7065, 0.7071, 0.0556], ["Se", 0.3717, 0.3757, 0.9904], ["Se", 0.3718, 0.3749, 0.1201], ["W", 0.8736, 0.0446, 0.055], ["Se", 0.5409, 0.7092, 0.9914], ["Se", 0.5401, 0.7111, 0.1194], ["W", 0.7063, 0.2063, 0.0549], ["Se", 0.3718, 0.8752, 0.99], ["Se", 0.3716, 0.8756, 0.1194], ["W", 0.8746, 0.5439, 0.0537], ["Se", 0.5405, 0.2105, 0.9906], ["Se", 0.5403, 0.2098, 0.1189], ["W", 0.0375, 0.8762, 0.0542], ["Se", 0.7052, 0.5419, 0.9903], ["Se", 0.7075, 0.5409, 0.1191], ["W", 0.0344, 0.3738, 0.0553], ["Se", 0.7056, 0.0412, 0.9899], ["Se", 0.7055, 0.0411, 0.1193], ["O", 0.6585, 0.1201, 0.4866], ["Y", 0.4588, 0.9796, 0.2827], ["O", 0.0849, 0.3886, 0.7071], ["O", 0.9097, 0.3142, 0.491], ["O", 0.5483, 0.0712, 0.6392], ["O", 0.1546, 0.1418, 0.582], ["O", 0.3244, 0.5258, 0.7869], ["Y", 0.55, 0.0997, 0.4091], ["P", 0.6567, 0.8873, 0.3734], ["P", 0.1938, 0.2681, 0.6137], ["O", 0.0216, 0.5048, 0.8976], ["Y", 0.2312, 0.6221, 0.7265], ["P", 0.079, 0.9453, 0.6982], ["O", 0.819, 0.671, 0.403], ["O", 0.3659, 0.1327, 0.8003], ["Y", 0.4786, 0.3011, 0.3008], ["O", 0.6704, 0.6931, 0.2213], ["O", 0.8593, 0.0205, 0.2397], ["O", 0.0342, 0.041, 0.7155], ["O", 0.3674, 0.9927, 0.8761], ["Y", 0.943, 0.2335, 0.4059], ["O", 0.5992, 0.8697, 0.8241], ["O", 0.4085, 0.1236, 0.2411], ["O", 0.2353, 0.2745, 0.772], ["Y", 0.03, 0.7556, 0.3502], ["Y", 0.9268, 0.9781, 0.3179], ["O", 0.3938, 0.592, 0.3545], ["Y", 0.4988, 0.8753, 0.6801], ["O", 0.1784, 0.6391, 0.8148], ["O", 0.3319, 0.3895, 0.8581], ["O", 0.3469, 0.9524, 0.5533], ["O", 0.3992, 0.1872, 0.448], ["O", 0.6558, 0.032, 0.7472], ["O", 0.2332, 0.7532, 0.3217], ["O", 0.8399, 0.0125, 0.7918], ["O", 0.8148, 0.0902, 0.5419], ["O", 0.0745, 0.1858, 0.3535], ["P", 0.7895, 0.1998, 0.5191], ["O", 0.9201, 0.5487, 0.2154], ["P", 0.4576, 0.3264, 0.4221], ["O", 0.8758, 0.6367, 0.7983], ["Y", 0.3782, 0.8285, 0.8299], ["Y", 0.4938, 0.6195, 0.2757], ["O", 0.3797, 0.88, 0.4345], ["O", 0.8106, 0.5032, 0.609], ["P", 0.0074, 0.3495, 0.6551], ["Y", 0.5809, 0.5831, 0.7094], ["P", 0.2328, 0.6853, 0.2676], ["O", 0.1541, 0.5293, 0.274], ["Y", 0.2054, 0.8591, 0.6143], ["O", 0.2673, 0.2755, 0.6628], ["O", 0.8021, 0.2652, 0.7813], ["O", 0.0672, 0.9499, 0.3682], ["O", 0.8621, 0.192, 0.3007], ["O", 0.0913, 0.7023, 0.4265], ["Y", 0.2283, 0.8704, 0.4855], ["O", 0.3862, 0.8238, 0.751], ["O", 0.1781, 0.7411, 0.2282], ["O", 0.4605, 0.1144, 0.3382], ["Y", 0.9484, 0.4779, 0.8153], ["O", 0.8526, 0.8134, 0.5419], ["O", 0.4785, 0.4284, 0.776], ["O", 0.6596, 0.8225, 0.7347], ["Y", 0.4291, 0.6083, 0.6056], ["O", 0.9273, 0.7994, 0.2873], ["O", 0.6508, 0.0432, 0.2468], ["Y", 0.0154, 0.2079, 0.763], ["O", 0.8611, 0.2387, 0.2097], ["O", 0.3607, 0.4005, 0.2708], ["O", 0.5529, 0.3814, 0.6796], ["Y", 0.9385, 0.4952, 0.5518], ["O", 0.5925, 0.3636, 0.3946], ["Y", 0.1628, 0.1133, 0.4181], ["O", 0.4141, 0.6239, 0.6857], ["O", 0.0442, 0.3495, 0.8209], ["O", 0.8577, 0.273, 0.6669], ["O", 0.043, 0.2428, 0.6298], ["O", 0.995, 0.5917, 0.7294], ["O", 0.3544, 0.3039, 0.377], ["O", 0.6168, 0.6304, 0.6284], ["O", 0.232, 0.0073, 0.69], ["Y", 0.2094, 0.4992, 0.866], ["O", 0.2764, 0.757, 0.6574], ["Y", 0.5507, 0.0017, 0.5637], ["O", 0.6739, 0.8036, 0.3292], ["O", 0.7642, 0.2562, 0.394], ["O", 0.6002, 0.7941, 0.42], ["Y", 0.787, 0.605, 0.2618], ["O", 0.5871, 0.2058, 0.7326], ["Y", 0.9176, 0.7355, 0.4789], ["O", 0.8938, 0.5396, 0.3267], ["Y", 0.8197, 0.6934, 0.6124], ["O", 0.5655, 0.9429, 0.3552], ["O", 0.6828, 0.3564, 0.2604], ["O", 0.0565, 0.4679, 0.6189], ["P", 0.807, 0.1194, 0.2478], ["O", 0.6089, 0.5317, 0.3133], ["O", 0.5162, 0.8208, 0.5973], ["O", 0.5722, 0.1072, 0.8215], ["O", 0.7334, 0.4269, 0.8557], ["P", 0.344, 0.4047, 0.7997], ["O", 0.0149, 0.8667, 0.6477], ["Y", 0.9791, 0.0342, 0.5302], ["Y", 0.3832, 0.2286, 0.7207], ["O", 0.0393, 0.8309, 0.742], ["Y", 0.9116, 0.4024, 0.2745], ["O", 0.8352, 0.5228, 0.4881], ["O", 0.3859, 0.7404, 0.2578], ["O", 0.1045, 0.4489, 0.3857], ["O", 0.4798, 0.4486, 0.4527], ["O", 0.8013, 0.0029, 0.384], ["Y", 0.2723, 0.6744, 0.3963], ["P", 0.658, 0.1624, 0.7699], ["O", 0.7485, 0.2617, 0.5639], ["P", 0.6931, 0.9232, 0.7785], ["O", 0.0952, 0.9547, 0.4806], ["Y", 0.6786, 0.3015, 0.6469], ["O", 0.3877, 0.6967, 0.8922], ["O", 0.0721, 0.7242, 0.5478], ["P", 0.9256, 0.6733, 0.7434], ["O", 0.2638, 0.3987, 0.5831], ["Y", 0.2214, 0.3904, 0.3316], ["P", 0.4422, 0.1271, 0.8469], ["Y", 0.8262, 0.4634, 0.4086], ["O", 0.8139, 0.6563, 0.7062], ["Y", 0.6082, 0.6116, 0.3905], ["O", 0.0296, 0.154, 0.4618], ["H", 0.6554, 0.2951, 0.2314], ["H", 0.0134, 0.6251, 0.2144], ["H", 0.3616, 0.1125, 0.2092], ["H", 0.7259, 0.7908, 0.2196], ["H", 0.039, 0.5919, 0.9097], ["H", 0.6464, 0.3491, 0.8643], ["H", 0.715, 0.4913, 0.8385], ["H", 0.4787, 0.7125, 0.8902]]}, "definitions": "The barrier for holes is the channel's valence edge less the insulator's, and that for electrons is the insulator's conduction edge less the channel's. By our own rule, the glass's valence edge passes over one filled level for every 20 anions, which in oxides usually puts it 0.2 to 0.7 eV under the highest, and with nitrogen can put it further. Its conduction edge passes over up to as many empty levels that are spread over fewer than ten atoms.", "run_times": ["r²SCAN and HSE06 on the channel in our DFT code, 2 runs (3 to 12 atoms): 24 to 45 s each on 16 vCPUs (AMD EPYC, Intel Xeon).", "melt, quench and vibrations of the glass with PET-MAD, 6 runs (101 atoms): 1,452 to 2,289 s each on 4 vCPUs (AMD EPYC).", "r²SCAN relaxation of the glass in our DFT code, 6 runs (101 atoms): 129 to 437 s each on 16 vCPUs (AMD EPYC).", "levels of the glass in our DFT code, once with HSE06 and twice with dielectric-dependent PBE0, 6 runs (101 atoms): 184 to 382 s each on 16 vCPUs (AMD EPYC).", "melt and quench of the film with PET-MAD, 16 runs (135 atoms): 2,142 to 3,860 s each on 4 vCPUs (AMD EPYC).", "relaxation of the sheet on the film with PET-MAD and D3, 16 runs (171 atoms): 523 to 756 s each on 4 vCPUs (AMD EPYC).", "r²SCAN+rVV10 relaxation of the stack in our DFT code, 16 runs (171 atoms): 76 to 296 s each on 16 vCPUs (AMD EPYC, Intel Xeon)."]}